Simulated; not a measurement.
{"formula": "Ti2In5", "space_group": "P4/mbm", "property": "magnetic ground state among collinear orders", "method": {"name": "r²SCAN", "program": "dft", "known_error": "On metals with no moment on V to Ni or in an f shell in our tests, it told rightly whether a magnet has a net moment or is an antiferromagnet in 4 of 7, gave moments to 7 of 18 that have no magnetic order, and made weak magnets' moments several times too large."}, "notes": ["The moments are spins alone, and a site's is that within a sphere whose radius is about 0.4 of its atom's shortest bond.", "r²SCAN can give a metal moments that are too large, or that the real one lacks, and can choose the wrong order."], "caution": "Some of these results are doubtful; see the notes after them.", "structure": {"cell": {"a": 10.026, "c": 3.004}, "sites": [["Ti", "4g", 0.1798, 0.6798, 0], ["In", "2c", 0, 0.5, 0.5], ["In", "8j", 0.064, 0.207, 0.5]], "relaxed_in": "r²SCAN", "starting_structure": "a measured one from the Crystallography Open Database"}, "values": {"magnetic_order": "antiferromagnetic", "kind_of_order_is_decided_in_this_method": true, "net_moment_μB_per_formula_unit": 0.0, "site_moments_μB": {"Ti": [0.81, -0.81]}, "list_of_orders": [{"order": "the ground state's order (spins opposed in none of the Ti–Ti pairs at 3.00 Å, none at 5.10 Å, all at 5.21 Å and none at 7.36 Å)", "energy_meV_per_magnetic_atom": -14.5}, {"order": "spins opposed in none of the Ti–Ti pairs at 3.00 Å, half at 5.10 Å, half at 5.21 Å and half at 7.36 Å", "energy_meV_per_magnetic_atom": -8.4}, {"order": "spins opposed in none of the Ti–Ti pairs at 3.00 Å, all at 5.10 Å, half at 5.21 Å and none at 7.36 Å", "energy_meV_per_magnetic_atom": -7.1}, {"order": "spins opposed in none of the Ti–Ti pairs at 3.00 Å, all at 5.10 Å, half at 5.21 Å and all at 7.36 Å", "energy_meV_per_magnetic_atom": -6.8}, {"order": "parallel spins (0.5 μB on Ti)", "energy_meV_per_magnetic_atom": 0}, {"order": "spins opposed in all of the Ti–Ti pairs at 3.00 Å, none at 5.10 Å, none at 5.21 Å and none at 7.36 Å", "energy_meV_per_magnetic_atom": 15.9}]}, "ground_state": {"method": "r²SCAN", "program": "dft", "energy_above_hull_meV_per_atom": 0}, "notes_on_the_results": {"notes": ["By their coarse meshes of k-points, the list's energies can be several meV off.", "Spins are parallel out to 5.10 Å, and opposed in all of the Ti–Ti pairs at 5.21 Å and in none at 5.92 Å. The spins form (100) layers 1.4 to 3.6 Å apart, two up and two down.", "This is the lowest state found from 12 collinear starts. The list's distances and energies, per Ti, are from rougher runs with fewer k-points, on the structure relaxed from parallel spins. With the full k-points, and relaxed only where that promised a gain, this state lies 13.6 meV per Ti below parallel spins. The list leaves out further states, from −3.5 up."]}}